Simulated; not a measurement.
{"material": "amorphous Hf₅₉Nb₂₉Y₁₂ oxide", "nominal_atomic_percent": {"Hf": 19.12, "Nb": 9.4, "O": 67.59, "Y": 3.89}, "how_its_cells_were_made": "The learned potential PET-MAD-S 1.6 cooled 6 melts of about 100 atoms (starting temperature 4300 to 4500 K) at 95 to 99 K/ps, with its pressure corrected to DFT's, to 45% of their starting temperature, and then to 300 K in a few ps. VASP, in r²SCAN+rVV10 without spin, then relaxed each glass's atoms and volume at 0 K. Springs kept the hot anions from pairing. So fast a quench leaves more disorder than a real glass has, and the composition may really crystallise or unmix.", "cell": "Number 3 of 6. One cell's values scatter about the glass's.", "atoms_in_the_cell": {"Hf": 19, "Nb": 9, "O": 68, "Y": 5}, "structure": {"method": "A learned potential's quench, last relaxed in r²SCAN+rVV10 by our DFT code.", "cubic_cell_side_angstrom": 11.007, "positions_angstrom": {"Hf": [[8.59, 1.22, 7.65], [0.14, 10.15, 8.46], [3.82, 6.39, 10.93], [8.9, 8.31, 9.5], [3.69, 7.94, 2.93], [0.77, 0.79, 5.53], [8.55, 7.86, 6.39], [3.1, 3.28, 10.05], [8.3, 1.01, 4.38], [9.2, 6.61, 3.24], [1.5, 6.2, 4.61], [5.3, 8.16, 8.12], [3.78, 4.55, 2.77], [5.29, 4.46, 8.07], [4.55, 9.68, 0.22], [2.68, 9.09, 6.11], [1.34, 3.66, 7.15], [4.19, 2.45, 5.75], [7.71, 0.19, 10.55]], "Nb": [[1.99, 0.25, 0.23], [5.9, 10.06, 5.5], [9.01, 4.71, 8.87], [0.95, 8.01, 0.68], [0.3, 3.24, 3.41], [5.12, 1.26, 8.86], [7.32, 9.33, 2.02], [6.61, 5.5, 1.55], [8.48, 3.05, 1.71]], "O": [[3.49, 7.89, 7.41], [5.21, 2.97, 9.68], [6.58, 8.23, 5.62], [1.32, 3.54, 9.2], [4.79, 7.98, 10.03], [8.99, 6.41, 9.77], [7.43, 7.38, 2.27], [5.48, 1.65, 7.12], [10.98, 8.67, 10.15], [8.23, 2.27, 5.95], [9.27, 2.92, 3.63], [9.13, 4.0, 10.62], [4.87, 0.65, 4.89], [4.56, 6.4, 1.86], [1.7, 6.47, 0.0], [6.8, 10.45, 3.66], [2.27, 1.99, 6.12], [3.53, 3.33, 7.71], [6.4, 10.91, 1.1], [9.61, 2.56, 8.57], [10.48, 7.58, 1.79], [4.21, 8.98, 4.63], [10.09, 0.26, 4.41], [9.54, 8.14, 4.55], [6.0, 5.88, 10.9], [5.31, 4.13, 6.01], [1.65, 10.29, 4.61], [1.14, 1.68, 3.49], [1.87, 2.17, 0.43], [5.65, 6.32, 7.44], [3.62, 6.23, 4.17], [0.06, 3.0, 5.49], [2.75, 9.92, 10.18], [8.53, 5.07, 2.01], [5.26, 8.95, 2.03], [7.27, 1.89, 2.83], [7.93, 5.93, 4.64], [9.97, 8.63, 7.68], [7.81, 9.12, 0.05], [7.4, 8.41, 8.16], [1.68, 7.71, 3.0], [3.56, 4.32, 0.8], [10.58, 3.27, 1.64], [2.04, 5.1, 6.13], [1.01, 10.02, 1.38], [10.42, 0.47, 7.08], [4.95, 10.01, 7.11], [7.59, 10.81, 6.09], [10.61, 5.41, 4.17], [1.68, 10.42, 7.23], [8.66, 6.11, 7.07], [7.15, 1.41, 9.1], [3.07, 8.27, 0.97], [1.8, 4.49, 3.24], [8.85, 1.5, 0.56], [6.79, 3.63, 1.05], [0.51, 0.47, 9.95], [9.06, 10.59, 9.17], [5.82, 4.87, 3.21], [10.51, 4.61, 7.58], [3.35, 1.25, 9.56], [3.69, 0.23, 1.28], [7.35, 4.16, 8.23], [5.64, 10.56, 9.7], [4.14, 2.81, 3.67], [8.97, 9.93, 2.38], [1.27, 7.83, 5.66], [3.81, 5.2, 9.34]], "Y": [[5.79, 6.07, 5.17], [10.8, 2.53, 10.49], [0.01, 9.45, 3.41], [5.21, 1.02, 2.74], [9.16, 4.33, 5.72]]}}, "density": {"method": "The volume that VASP's r²SCAN+rVV10 gave after the learned potential's quench.", "known_error": "It was 4% from the measured density (root mean square) in 45 oxide glasses and dense films.", "g_per_cm3": 7.17}, "thermal_conductivity": {"method": "Calculated by the harmonic theory of Allen and Feldman, in r²SCAN+rVV10 without spin, by our plane-wave PAW DFT code. That relaxed the cell's atoms again at its volume, to 0.003 eV/Å, and found its force constants by perturbation theory, at 500 eV and Γ. They were interpolated to 4×4×4 wavevectors, with the long-ranged forces of the Born charges. A mode's diffusivity sums its couplings to the others by the heat flux, and we gave that sum's delta function a Gaussian's standard deviation of 1.1 meV, which is four spacings of the lower half of the modes. The modes have Bose–Einstein statistics, and the structure is frozen at every temperature. Anharmonicity, the long free paths of sound waves, any electrons' heat and a film's interfaces are left out.", "known_error": "It usually reads low, and it failed its check on films. For about 55 bulk oxide glasses at room temperature, it gave a median 0.8 of the measured value, and 0.65 to 1.1 for eight in ten. About a quarter of those were measured as diffusivities, which we multiplied by our own heat capacities. For 19 oxide and nitride films the median was 0.8 too, but that range was 0.5 to 1.6, and it predicted the changes between one laboratory's films no better than assuming none. In–Zn and In–Ga–Zn oxides read 0.45 to 0.75, and no oxide of Hf or Zr could be checked. Other temperatures are nearly unchecked, and the cold values can be much lower still, as Si₃N₄'s was at 100 K.", "cautions": ["Some of these results are doubtful; see the notes after them."], "at_300_k_w_per_m_k": 0.81, "along_x_y_and_z_at_300_k_w_per_m_k": [0.772, 0.843, 0.813], "by_temperature_w_per_m_k": {"100 K": 0.419, "150 K": 0.566, "200 K": 0.674, "250 K": 0.753, "300 K": 0.81, "400 K": 0.881, "500 K": 0.921, "600 K": 0.945}, "notes_on_the_results": {"cautions": ["In this cell, some interpolated modes away from Γ are imaginary, and are left out."]}}, "dielectric_response": {"method": "Perturbation theory in r²SCAN+rVV10 by our DFT code, on a shifted 2×2×2 mesh, with the ions' part from the harmonic modes at Γ. One soft mode can dominate that part in a cell.", "known_error": "These weren't themselves checked against measurements. In 356 oxide cells both constants were a median 2% above those of a method in VASP, whose static constant erred by about 25% against measured oxides. That one was 1.6 to 1.8 times too high for five of nine films with much La or Zr, and only 0.4 to 0.6 of the four highest measured constants, those of Nb₂O₅, SrTa₂O₆, LaLuO₃ and a bismuth borate.", "electronic_dielectric_constant": 4.32, "static_dielectric_constant": 21.3, "mean_born_charges_e": {"Hf": 4.99, "Nb": 5.75, "O": -2.45, "Y": 3.99}}, "run_times": ["r²SCAN+rVV10 relaxation, perturbation theory with a field and Allen–Feldman sums in our DFT code (101 atoms): 845 s on 16 vCPUs (AMD EPYC)."]}